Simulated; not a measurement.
{"formula": "BaPtAuSn2", "space_group": "P4/nmm", "property": "electric field gradients and quadrupole couplings", "method": {"name": "r²SCAN", "program": "dft", "known_error": "These runs use's own PAW data, which differ from the ground state's."}, "notes": ["The gradients are for atoms at rest. Vzz is the tensor's principal value of largest size. A coupling is the size of eQVzz/h, for the isotope's tabulated quadrupole moment Q (Stone, IAEA, INDC(NDS)-0833, 2021). A site's number counts its element's sites in the structure's order.", "Spin–orbit coupling is left out, which can move the gradients at and beside Pt, Au and Sn. In our tests it moved some heavy elements' by next to nothing, and Bi's in Bi₂Se₃ by over half.", "We haven't compared a gradient at Pt with measurement, so the known error doesn't cover it."], "caution": "Some of these results are doubtful; see the notes after them.", "values": {"sites": {"Ba": {"Vzz_1e21_V_per_m2": 2.68, "asymmetry": 0.0, "isotope": "137Ba", "quadrupole_coupling_size_MHz": 15.3, "highest_NQR_line_MHz": 7.64}, "Pt": {"Vzz_1e21_V_per_m2": -1.48, "asymmetry": 0.0}, "Au": {"Vzz_1e21_V_per_m2": -1.93, "asymmetry": 0.0, "Vzz_axis": "along c", "isotope": "197Au", "quadrupole_coupling_size_MHz": 25.6, "highest_NQR_line_MHz": 12.8}, "Sn1": {"Vzz_1e21_V_per_m2": -7.87, "asymmetry": 0.0}, "Sn2": {"Vzz_1e21_V_per_m2": -0.41, "asymmetry": 0.0}}}, "structure": {"origin_choice": 2, "cell": {"a": 4.823, "c": 10.806}, "sites": [["Ba", "2c", 0.25, 0.25, 0.2468], ["Pt", "2c", 0.25, 0.25, 0.6168], ["Au", "2a", 0.75, 0.25, 0], ["Sn", "2b", 0.75, 0.25, 0.5], ["Sn", "2c", 0.25, 0.25, 0.8653]], "relaxed_in": "r²SCAN", "starting_structure": "a calculated one from the Open Quantum Materials Database"}, "ground_state": {"method": "r²SCAN", "program": "dft", "energy_above_hull_meV_per_atom": 0, "magnetic_order": "none"}, "notes_on_the_results": {"notes": ["By Löwdin's projections in the DFT code, Au's d orbitals hold 9.66 electrons, and dxy + dx²−y² − (dxz + dyz)/2 − dz² is +0.01, with z along the axis of Vzz. These counts move charge from anions to cations, so they compare only between sites with like neighbours, and to about 0.03 electron. A positive imbalance makes Vzz more positive, but uneven p orbitals, which aren't counted, often outweigh it.", "The gradient at Pt is what is left of large parts that cancel.", "The gradient at Au is less sure than the known error says. Those of linear gold(I) were 11 to 38% too small, and those of square-planar gold(III) up to 1.9 mm/s off, most of all where the measured one is near zero.", "At Ba, Pt, Sn1 and Sn2, a coarser mesh of k-points may change the gradient by up to a quarter, or by 0.04 × 10²¹ V/m² where it is small."]}, "run_times": {"this_property": ["r²SCAN single point with electric field gradients (10 atoms, 1,568 k-points): 1.8 min on 4 vCPUs (Intel Xeon).", "r²SCAN single point with electric field gradients on a coarser k-mesh as a check (10 atoms, 726 k-points): 2.7 min on 4 vCPUs (Intel Xeon).", "r²SCAN single point (10 atoms, 384 k-points): 33 s on 4 vCPUs (AMD EPYC).", "Together these used 20 vCPU-minutes."]}}